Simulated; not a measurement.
{"property": "capture of carriers at a defect's level", "host": "monoclinic HfO₂", "formula": "HfO2", "space_group": "P2_1/c", "defect": "Al on a site of Hf next to N on a site of O", "symbol": "Al_Hf–N_O", "level": "(+3/+2)", "lies_on": "site 2 of O's 2 kinds (3 Hf at a mean 2.08 Å in the crystal)", "series": ["Capture at the levels of Al_Hf–N_O in monoclinic HfO₂", "Capture at the (+3/+2) level of Al_Hf in monoclinic HfO₂, alone and with a neighbouring defect", "Capture at the (+3/+2) level of N_O in monoclinic HfO₂, alone and with a neighbouring defect"], "method": "Every value is calculated by DFT, and not measured, in our plane-wave PAW DFT code. Each is under its method's name: the screened hybrid HSE06; DD-r²SCAN, which is r²SCAN with a share of 1/ε∞ = 0.22 of unscreened exact exchange; the middle-range hybrid HISS; or plain r²SCAN, whose gap is too narrow. The cell has 144 sites, on r²SCAN's lattice, with one mean-value k-point and smooth cutoffs centred on 510 eV (HSE06 and HISS) and 540 eV (DD-r²SCAN and r²SCAN). Each charge's start came from a search of many sites, shapes and spins in r²SCAN and HSE06, on an earlier build. HSE06 relaxed those starts. To find two states that a downhill path joins, one charge's structure is then given the other charge and relaxed. Each method relaxed both states at those spins, and followed each along the line through the minima, with closed shells kept unpolarised. Lower electronic states were searched for at both minima's structures, and not at the other points. The points take a looser SCF tolerance than the default, which moved a test's energy by under 0.2 meV. Where the carrier leaves its orbital on the defect, the difference of the two curves is extended as a straight line. Levels have Kumagai and Oba's correction (Phys. Rev. B 89, 195205), and count from that method's own band edges. The ions beyond the cell are added, as a second vibration that a point charge displaces, to the relaxation energies, Huang–Rhys factors, light, barriers and cross-sections. Cross-sections follow Alkauskas, Yan and Van de Walle (Phys. Rev. B 90, 075202), on each method's anharmonic curves. All take HSE06's electron–phonon coupling with the bands within 26 meV of the edge, uncorrected for the cell's charge, and a point charge's Sommerfeld factor at HSE06's harmonic mean mass. That analysis is by our own code. There is no spin–orbit coupling, dispersion term, vibrational entropy or narrowing of the gap by vibrations.", "lab_check": {"result": "This kind missed most of the marks that were set before it was compared with measurements. Only its levels passed. The figures are HSE06's, mostly for Si, Ge and GaN, and no gate oxide or silicon nitride was checked.", "levels": "Passed in HSE06 and DD-r²SCAN, and missed in the other two. 55 of 57 were found, and missed by 0.13 eV on average (10% of the gap), and by up to 0.67. DD-r²SCAN's missed by 0.13, HISS's by 0.18 and r²SCAN's by 0.28. Differences within a host missed by 0.14 eV, which is 90% of their mean size, though those over 0.2 eV had the right sign in 93% of pairs. The only three in oxides (Ga₂O₃ and ZnO) were all about 0.4 eV too shallow (34 to 71% of their depth). HSE06's gaps of GaN and AlN are 8% too narrow, and the other hybrids' 5 to 16% too wide. Oxides' gaps may be further off.", "relaxation_energies": "Missed. 20 were too large by 0.17 eV on average (53% of the measured mean), as an offset and not a factor, and the other hybrids' were larger still. In GaN about 0.07 eV of that comes from how the measured ones are defined. Changes within a host were good to 28%, and those over 0.1 eV had the right sign in 96% of pairs. Ten phonon energies were 37% too low, largely as they leave out the ions beyond the cell.", "light": "Missed. All 16 energies were too low, by 0.45 eV on average (17%; DD-r²SCAN's missed by 12% and HISS's by 11%) and by up to 1.3 in ZnO, though changes over 0.2 eV within a host all had the right sign. Ten widths in GaN were within 11% on average, but their order was unreliable.", "cross_sections": "Missed badly. 30 of 44 got a value. The 16 that release under three times their relaxation energy were off by a median factor of 10, and by up to 10⁵. The other 14 were off by a median factor of about 6,000, and by up to 10¹⁰ or more, nearly all too low, as were all 7 at attractive centres.", "barriers": "Missed. The cross-sections' own had a value for only 11, which missed by 0.02 eV on average, or as much as their size. Of the 16 classical barriers on the curves, 8 were under 0.1 eV, and the rest were 0.12 to 2.3 eV. So a high barrier or a small cross-section here doesn't show that the real capture is slow."}, "known_error": "A random sample, of 69 levels of 25 defects, was repeated in HSE06 in a cell about twice as large, at one k-point. In gaps over 2 eV the levels moved by 0.3% of the gap on average, the relaxation energies by 1.5% of their mean and the barriers by 5% of theirs. In narrower gaps those were 1.3%, 7% and 27%, the last mostly in a few cases. Cross-sections typically moved under twofold, but at worst by over 10⁵ (in Ge). By the later, fuller set of those repeats, about one in nine distances between the minima, and one in seven Huang–Rhys factors, moved by 10% or more. Searching 26 crossings in all coordinates changed their barriers by about 20% of their mean, and lowered 5 by over 0.1 eV. In a small cell, VASP's HSE06 repeated 172 sums of the two relaxation energies to 0.3% of their mean in the wider gaps, and to 0.5% in the narrower. In one more it ended in another electronic state, and was 55% higher. A barrier that rests on an extended curve is rough. Searching 61 defects again, with three times the random moves, found a lower state at 7 of their 183 stable charges (4%).", "definitions": "Q is the mass-weighted distance along the straight line from the higher charge's minimum (x = 0) to the lower's (x = 1). A charge's relaxation energy is its energy at the other's structure above its own minimum. Its phonon energy is from the cell's curvature along Q about that minimum, and its Huang–Rhys factor counts the phonons in its relaxation. A barrier on the curves is the least classical energy at which the two states meet, with the carrier at its band's edge. Tunnelling or a crossing off the line can make a real activation energy far lower, and a repulsive centre's field adds to it. Marcus's is (released − λ)²/4λ, for the mean relaxation energy λ, where the two are within twofold. A capture is inverted if it releases more than the final charge's relaxation energy. Light's energies are vertical ones, between the level and that band's edge. They're given where they lie in the gap and both charges keep the carrier on the defect, and don't show that it glows. A width is at half height, for a Gaussian. It takes one vibration along the line for all those in the cell, and so is narrower than they would give wherever soft and stiff ones both take part. A cross-section is for direct capture by many phonons alone, into one final structure, and is the coefficient over √(3kT/m), with the density-of-states mass. It leaves out capture through excited or hydrogen-like states, other vibrations, Auger capture and light, so a real one can be far larger. The carrier is taken to be in its band, though many oxides trap holes by themselves. A host's atom between the sites, with an empty site beside it, has sometimes just swung aside by about 1 Å, with its bonds whole. A small v is a vacancy.", "notes_with_values_in_HSE06_unless_they_name_another_method": ["In this host HSE06 traps a hole with no defect, about 0.11 eV from its band's edge. So a defect binds one only by as much as its level is deeper than that.", "Some of these results are doubtful; see the notes after them."], "band_gap_eV": {"HSE06": 5.72, "DD-r²SCAN": 6.58, "HISS": 6.58, "r²SCAN": 4.59}, "level_above_valence_band_eV": {"HSE06": 1.53, "DD-r²SCAN": 1.98, "HISS": 2.08, "r²SCAN": 0.73}, "distance_between_the_minima_u½Å": {"HSE06": 3.18, "DD-r²SCAN": 3.17, "HISS": 3.23, "r²SCAN": 3.04}, "longest_move_of_an_atom_Å": {"HSE06": 0.32, "DD-r²SCAN": 0.33, "HISS": 0.33, "r²SCAN": 0.32}, "part_of_each_relaxation_energy_from_ions_beyond_the_cell_eV": 0.28, "states": [{"charge": 3, "net_spin_μB": 1, "structure_in_HSE06": "One Al lies 0.93 Å from a 7-fold site of Hf, with 4 O at 1.80 to 1.88 Å and 1 N at 1.92 Å. One N lies between the sites, with 2 O at 1.29 to 1.35 Å, 1 Al at 1.92 Å and 1 Hf at 2.84 Å. A 3-fold site of O is empty, 2.81 Å from the Al and 1.82 Å from the N. Those two atoms are 1.92 Å apart.", "relaxation_is_a_rough_one_from_an_extended_curve_in": "r²SCAN", "relaxation_energy_eV": {"HSE06": 1.61, "DD-r²SCAN": 1.69, "HISS": 1.78, "r²SCAN": 1.41}, "phonon_energy_meV": {"HSE06": 33, "DD-r²SCAN": 34, "HISS": 34, "r²SCAN": 33}, "Huang_Rhys_factor": {"HSE06": 44.0, "DD-r²SCAN": 45.0, "HISS": 48.0, "r²SCAN": 38.0}}, {"charge": 2, "net_spin_μB": 0, "structure_in_HSE06": "One Al lies 0.73 Å from a 7-fold site of Hf, with 4 O at 1.82 to 1.90 Å and 1 N at 1.89 Å. One N lies between the sites, with 2 O at 1.41 to 1.43 Å, 1 Al at 1.89 Å and 1 Hf at 2.43 Å. A 3-fold site of O is empty, 2.62 Å from the Al and 1.54 Å from the N. Those two atoms are 1.89 Å apart.", "relaxation_energy_eV": {"HSE06": 1.74, "DD-r²SCAN": 1.8, "HISS": 1.87, "r²SCAN": 1.61}, "phonon_energy_meV": {"HSE06": 38, "DD-r²SCAN": 38, "HISS": 39, "r²SCAN": 37}, "Huang_Rhys_factor": {"HSE06": 42.0, "DD-r²SCAN": 43.0, "HISS": 44.0, "r²SCAN": 39.0}}], "electron_capture": {"reaction": "Al_Hf–N_O(+3) + e⁻ → Al_Hf–N_O(+2)", "centre": "attractive", "energy_released_eV": {"HSE06": 4.19, "DD-r²SCAN": 4.6, "HISS": 4.49, "r²SCAN": 3.86}, "Marcus's_barrier_eV": {"HSE06": 0.94, "DD-r²SCAN": 1.18, "HISS": 0.98, "r²SCAN": 0.92}, "emitted_light_eV": {"HSE06": 2.45, "DD-r²SCAN": 2.81, "HISS": 2.63, "r²SCAN": 2.25}, "its_width_at_0_K_eV": {"HSE06": 0.61, "DD-r²SCAN": 0.63, "HISS": 0.63, "r²SCAN": 0.6}, "absorbed_light_that_frees_the_carrier_eV": {"DD-r²SCAN": 6.29, "HISS": 6.28}, "doubts_on_the_cross_section": "An attractive centre often captures much faster through its hydrogen-like states.", "direct_multiphonon_cross_section_at_300_K_cm²": {"HSE06": 1.7e-23, "DD-r²SCAN": "under 1e-24", "HISS": 1.7e-24, "r²SCAN": 2.4e-22}, "in_HSE06": {"coupling_eV_per_u½Å": 0.026, "coupling_taken_at": "Al_Hf–N_O(+2)", "Sommerfeld_factor_at_300_K": 31.0, "coefficient_at_300_K_cm³_per_s": 1.6e-16, "cross_section_cm²": {"150 K": "under 1e-24", "450 K": 7e-22}, "its_activation_energy_near_300_K_eV": 0.21}}, "hole_capture": {"reaction": "Al_Hf–N_O(+2) + h⁺ → Al_Hf–N_O(+3)", "centre": "repulsive", "energy_released_eV": {"HSE06": 1.53, "DD-r²SCAN": 1.98, "HISS": 2.08, "r²SCAN": 0.73}, "barrier_rests_on_an_extended_curve_in": "DD-r²SCAN and r²SCAN", "barrier_on_the_curves_eV": {"HSE06": 0.0, "DD-r²SCAN": 0.02, "HISS": 0.02}, "Marcus's_barrier_eV": {"HSE06": 0.0, "DD-r²SCAN": 0.01, "HISS": 0.01, "r²SCAN": 0.1}, "emitted_light_eV": {"DD-r²SCAN": 0.29, "HISS": 0.3}, "absorbed_light_that_frees_the_carrier_eV": {"HSE06": 3.27, "DD-r²SCAN": 3.77, "HISS": 3.95, "r²SCAN": 2.33}, "no_cross_section": "No usable electron–phonon coupling was obtained."}, "agreement_between_methods": {"the_level_lies": {"in the gap's lower half": "HSE06, DD-r²SCAN, HISS and r²SCAN"}, "the_lower_barrier_on_the_curves_is": {"the hole's": "HSE06, DD-r²SCAN, HISS and r²SCAN"}, "the_electron's_capture_is": {"inverted": "HSE06, DD-r²SCAN, HISS and r²SCAN"}, "the_hole's_capture_is": {"not inverted": "HSE06 and r²SCAN", "inverted": "DD-r²SCAN and HISS"}, "range_of_λ_among_the_hybrids_as_percent_of_its_mean": 9}, "atoms_in_HSE06": {"orbital_that_takes_the_carrier": "By Löwdin's projections at x = 0.5 and one k-point, which can make like atoms differ, it has 46% on N1 (mostly p), 22% on O1 (mostly p), 9% on O2 (mostly p) and 7% on Hf2 (mostly d), and 2% on the half of the atoms that is furthest from the defect.", "bonds_and_near_distances_that_change_most_Å_from_+3_to_+2": ["Hf2–N1 2.837 → 2.429", "Hf3–O2 2.289 → 2.158", "O1–N1 1.291 → 1.407", "Hf2–O11 2.104 → 2.206", "Hf2–O2 2.162 → 2.068", "O2–N1 1.346 → 1.435"], "columns": "atom | place at x = 0, in Å from the defect's middle | move to x = 1, in Å | moments at x = 0 and 1, in μB | Bader charges likewise", "nearest_atoms": ["Al1 | -1.46 0.07 -0.27 | 0.20 0.02 0.03 | 0.03 0.00 | 2.57 2.56", "N1 | 0.29 0.76 0.13 | 0.23 -0.21 0.10 | 0.49 0.00 | 0.07 -0.35", "O1 | 0.74 1.64 -0.70 | 0.07 -0.06 0.02 | 0.24 0.00 | -0.79 -0.92", "O2 | 0.44 1.10 1.42 | -0.06 0.02 0.11 | 0.12 0.00 | -0.86 -0.93", "O4 | -2.15 1.35 0.87 | 0.02 -0.02 -0.02 | 0.01 0.00 | -1.50 -1.50", "O5 | -1.65 -1.25 1.04 | -0.01 -0.01 -0.01 | 0.00 0.00 | -1.50 -1.49", "O6 | -1.71 1.25 -1.71 | 0.04 -0.01 0.01 | 0.00 0.00 | -1.50 -1.50", "O7 | 3.18 -1.29 0.94 | 0.04 -0.01 -0.01 | 0.01 0.00 | -1.41 -1.42", "Hf1 | 2.45 -2.52 -0.68 | -0.01 0.02 0.01 | 0.00 0.00 | 2.75 2.75", "Hf2 | 2.04 -0.14 2.17 | -0.08 0.04 -0.10 | 0.03 0.00 | 2.75 2.73", "O8 | -3.83 -0.74 0.06 | -0.09 -0.08 0.06 | 0.00 0.00 | -1.39 -1.37", "O10 | 0.72 -1.57 2.66 | 0.00 -0.02 -0.01 | 0.00 0.00 | -1.37 -1.37", "Hf3 | -1.05 2.47 2.49 | 0.01 -0.02 -0.02 | 0.02 0.00 | 2.79 2.79", "O11 | 3.07 -1.22 3.65 | -0.02 0.01 -0.03 | 0.00 0.00 | -1.40 -1.41"]}, "curves_in_HSE06": {"columns": "x | Q in u½Å | the cell's energy in eV above its own minimum, of Al_Hf–N_O(+3) | of Al_Hf–N_O(+2). Brackets mark a point that the curve leaves out, as one charge's electrons are changing their state there or before it, and a dash one that wasn't obtained.", "points": ["-1.50 | -4.76 | 2.598 | (6.633)", "-1.08 | -3.45 | 1.391 | 5.064", "-0.70 | -2.22 | 0.589 | 3.654", "-0.33 | -1.04 | 0.133 | 2.408", "0.00 | 0.00 | 0.000 | 1.452", "0.25 | 0.80 | 0.082 | 0.853", "0.50 | 1.59 | 0.330 | 0.395", "0.75 | 2.39 | 0.749 | 0.103", "1.00 | 3.18 | 1.329 | 0.000", "1.29 | 4.12 | (2.070) | 0.155", "1.58 | 5.01 | – | 0.616", "1.85 | 5.90 | – | 1.419", "2.13 | 6.78 | – | 2.624"]}, "host_crystal": {"primitive_cell_Å": ["5.1136 0.0000 -0.0068", "0.0000 5.1816 0.0000", "-0.8647 0.0000 5.2237"], "supercell_matrix": [[-1, 2, -1], [1, 2, 1], [2, -1, -1]], "nearest_image_Å": 12.4, "means_over_directions_in_r²SCAN": {"optical_permittivity": 4.55, "static_permittivity": 17.6, "mean_longitudinal_optical_phonon_meV": 83}, "masses_of_one_band_and_valley_in_HSE06": {"electron": {"density_of_states": 1.6, "harmonic_mean": 1.3}, "hole": {"density_of_states": 3.1, "harmonic_mean": 2.7}}}, "notes_on_the_results": {"notes_with_values_in_HSE06_unless_they_name_another_method": ["In Al_Hf–N_O(+3), N has left its site.", "In Al_Hf–N_O(+2), N has left its site."]}, "run_times": ["HSE06 relaxation and search for lower electronic states in our DFT code, 3 runs (144 atoms): 32 to 34 s each on one H100.", "HSE06 in our DFT code: both charges' relaxations, the points of both curves, and the searches for lower electronic states (144 atoms): 247 s on one H100.", "HSE06 relaxation of the perfect supercell, and band edges in the primitive cell, in our DFT code (144 atoms): 19 s on one H200.", "HSE06 electron–phonon couplings with the band edges in our DFT code (144 atoms): 154 s on one H100.", "DD-r²SCAN in our DFT code: both charges' relaxations, the points of both curves, and the searches for lower electronic states (144 atoms): 306 s on one H100.", "DD-r²SCAN relaxation of the perfect supercell, and band edges in the primitive cell, in our DFT code (144 atoms): 17 s on one H200.", "HISS in our DFT code: both charges' relaxations, the points of both curves, and the searches for lower electronic states (144 atoms): 320 s on one H100.", "HISS relaxation of the perfect supercell, and band edges in the primitive cell, in our DFT code (144 atoms): 49 s on one H200.", "r²SCAN in our DFT code: both charges' relaxations, the points of both curves, and the searches for lower electronic states (144 atoms): 1,252 s on 32 vCPUs (Intel Xeon 6975P-C).", "r²SCAN relaxation of the perfect supercell, and band edges in the primitive cell, in our DFT code (144 atoms): 20 s on 32 vCPUs (AMD EPYC)."]}